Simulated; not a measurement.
{"formula": "SrPtO3", "space_group": "Pnma", "property": "refractive index and optical absorption", "method": {"name": "r²SCAN by independent particles, moved to HSE06's gap, without excitons, local fields, phonons or spin–orbit coupling", "program": "dft", "known_error": "In our tests on 54 crystals with direct gaps over 1.2 eV, it missed the refractive index measured below the gap by 3% on average, while Abbe numbers were about a quarter too high, and absorption near the edge was often only half the measured."}, "notes": ["The onsets share the error of HSE06's gap. We have no test on such crystals, and in our tests on nine compounds of Pd, Pt or Ir without moments, none an oxide, fluoride or chloride, HSE06 missed the measured gap by 0.3 eV on average, either way."], "caution": "Some of these results are doubtful; see the notes after them.", "structure": {"cell": {"a": 5.634, "b": 7.925, "c": 5.603}, "sites": [["Sr", "4c", 0.0495, 0.25, 0.4897], ["Pt", "4a", 0, 0, 0], ["O", "4c", 0.4879, 0.25, 0.586], ["O", "8d", 0.2034, 0.543, 0.702]], "relaxed_in": "r²SCAN", "starting_structure": "a calculated one from the Open Quantum Materials Database"}, "values": {"refractive_index_at_long_wavelengths": 3.07, "electronic_permittivity": 9.45, "refractive_index_at_589_nm": 4.0, "refractive_index_at_589_nm_by_polarisation": {"along a": 3.93, "along b": 4.15, "along c": 3.94}, "birefringence_at_long_wavelengths": 0.014, "birefringence_at_589_nm": 0.213, "abbe_number": null, "onset_of_direct_absorption_at_1_per_μm_eV": 1.83, "onset_above_band_gap_eV": 0.09, "onset_of_direct_absorption_at_10_per_μm_eV": 2.14, "direct_absorption_at_589_nm_per_μm": 8.3, "efficiency_of_an_ideal_solar_cell_0.5_μm_thick_by_direct_absorption_percent": 25.3}, "ground_state": {"method": "r²SCAN", "program": "dft", "energy_above_hull_meV_per_atom": 59, "magnetic_order": "none"}, "notes_on_the_results": {"notes": ["Every transition is moved up by 1.02 eV, which makes the least direct gap 1.73 eV, as in HSE06. That is also its band gap.", "The transition across r²SCAN's least direct gap, at Γ, is forbidden or nearly so: its Kane energy 2|p|²/m is under 0.01 eV. No transition at that point up to 3.0 eV higher has a mean Kane energy of 1 eV.", "The polarisations' onsets lie close together: their spread, from where one reaches 1 per μm to where all do, is 0.04 eV.", "Up to 9 eV, the mean ε₂, smoothed by 0.1 eV, has peaks of 19 at 3.0 eV and 6.3 at 5.9 eV.", "Light of 589 nm lies above the direct gap, so the index there is the real part of a complex one, which we haven't tested and which can change fast with the wavelength. The mean index rises by 0.5832 from 656 to 486 nm, for an Abbe number of 5.2, which doesn't count, since the crystal absorbs at or near those wavelengths.", "Sunlight (AM1.5G) offers 21.6 mA/cm² above the band gap of 1.73 eV, of which a film 500 nm thick on a mirror, with no reflection at its front, absorbs 19.2. With only the radiative loss of a perfect absorber with that gap, a film's efficiency would be 25.3%. That is as uncertain as the absorption near the edge.", "The shift exceeds the gap that it corrects, so the strength of the absorption near the edge is uncertain. If p, d or f levels of Pt form a band edge, spin–orbit coupling mixes them, which can brighten a weak or forbidden transition, though not one that parity forbids.", "Spin–orbit coupling, which is left out, narrows the least direct gap by 0.15 eV, and may move the onsets by as much.", "The remaining notes are on the crystal's structure and ground state.", "The crystal lies 59 meV per atom above another structure of this formula, one built by analogy with a form of CaPtO₃, in space group Cmcm.", "In our tests on compounds of Rh, Ir, Pd, Pt or Au with oxygen or a halogen, so narrow a gap in r²SCAN was typically 45 to 65% narrower than HSE06's, which may itself be too wide."]}, "run_times": {"this_property": ["HSE06 single point with band energies (20 atoms, 64 k-points, bands at 3 k-points): 39 s on 16 vCPUs (AMD EPYC).", "r²SCAN single point with independent-particle optics (20 atoms, 150 k-points, 75-point k-mesh for the optics, 188 bands, k·p interpolation between the k-points): 2.8 min on 4 vCPUs (Intel Xeon).", "r²SCAN single point with independent-particle optics (20 atoms, 150 k-points, 1 k-point for the optics, 66 empty bands): 69 s on 4 vCPUs (Intel Xeon).", "Together these used 26 vCPU-minutes."]}}